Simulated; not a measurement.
{"formula": "Ti2WFe5B2", "space_group": "P4/mbm", "property": "magnetic ground state among collinear orders", "method": {"name": "r²SCAN", "program": "dft", "known_error": "On metals of V to Ni other than oxides and halides in our tests, it told rightly whether a magnet has a net moment or is an antiferromagnet in 82 of 96, made strong magnets' net moments 14% too large on average, and gave moments to 13 of 22 that have no magnetic order. Its competing phases and elements may have used any of our builds. Put on one zero, their energies agreed within 0.13 meV per atom in nine of ten, but about one magnetic run in fifty ended in another state."}, "notes": ["The values leave out spin–orbit coupling.", "r²SCAN puts the magnetic metals Cr, Fe and Co too low in energy beside many of their compounds, so one that has been made can seem unstable, most of all where that element is among its competing phases."], "structure": {"cell": {"a": 8.649, "c": 2.867}, "sites": [["Ti", "4g", 0.174, 0.674, 0], ["W", "2a", 0, 0, 0], ["Fe", "2c", 0, 0.5, 0.5], ["Fe", "8j", 0.0707, 0.2185, 0.5], ["B", "4g", 0.3802, 0.8802, 0]], "relaxed_in": "r²SCAN", "starting_structure": "a calculated one from the Alexandria database"}, "values": {"magnetic_order": "none", "kind_of_order_is_decided_in_this_method": true, "net_moment_μB_per_formula_unit": 0.0}, "ground_state": {"method": "r²SCAN", "program": "dft", "energy_above_hull_meV_per_atom": 161}, "notes_on_the_results": {"notes": ["No lower state came from starting with parallel or opposed spins."]}}